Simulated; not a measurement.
{"fragment": "Al(dmap)Cl2", "formula": "AlC5H12NOCl2", "abbreviations": {"dmap": "1-dimethylamino-2-propoxide, C5H12NO"}, "face": "θ-CuAl₂(001)", "about": "Part of a network of reactions for the thermal atomic layer deposition of CuAl2 on itself. The slab was cut from the crystal at rev-vdW-DF2's lattice (a = 6.044, c = 4.870 Å), and is 7.1 Å thick, with its lowest 55% of atoms held and Al outermost. In rev-vdW-DF2 it had the lowest surface energy of 29 endings of 9 low-index faces that aren't polar, each in its smallest cell, at chemical potentials midway between those of the film's equilibria with its two neighbouring solids. In rev-vdW-DF2's tests of this slab with Cl, CO and an adatom, a finer k-mesh than the energies' moved an energy of adsorption by up to 0.07 eV (5.8%), a wider cell (where the site was the same) by 0.02 eV (1.8%), and more held layers by 0.10 eV (8.0%), where the percentages are of those energies' mean size. The film is taken to be this form of the crystal, though it may grow in another, or be amorphous.", "method": "Plane-wave PAW DFT. rev-vdW-DF2 made the structures and vibrations, from starts that learned potentials proposed, and r²SCAN+rVV10, optB88-vdW and RPBE are single points on those structures. optB88-vdW is close kin to rev-vdW-DF2, so their agreement shows little, and RPBE has no dispersion, so it binds large fragments too weakly. A star marks what is adsorbed. Each fragment is alone in its cell on a clean face, where a film that grows is crowded and rough. Energies are electronic, with no zero-point energy unless they say so. The slab is Al80Cu30, with its lowest 60 atoms held, in a cell of 1.83 nm² by 27.5 Å, with a dipole correction. Its k-mesh is 2×2 shifted for structures and 3×3 for energies, which are extrapolated from a Gaussian smearing of 0.2 eV. Each energy had a search for lower electronic states. rev-vdW-DF2's also tested for a magnet, and the other methods have spin only where it found one. Free molecules and solids were relaxed in rev-vdW-DF2 too, in cells and meshes of their own, and each method has one cutoff for them and the slab. Atoms count as bonded within 1.22 times the sum of their covalent radii plus 0.1 Å, and hollows of different stacking aren't told apart. Wavenumbers are with the slab held still, so by the reduced mass the stretch of a bond to one of its atoms is too low, by up to about half where that atom is much the lighter.", "search": "The learned potential PET-MAD relaxed 112 starts, which were made by docking it at random sites. It then tried 96 changes to the lowest. Another learned potential relaxed 144 more starts. DFT relaxed 4 of the proposed structures.", "known_errors": ["Against 9 binding energies of H, O and small molecules on Ru, Rh and Ir, derived from measurements, the mean absolute error was 0.33 eV (29% of the mean size) in rev-vdW-DF2, 0.49 (43%) in r²SCAN+rVV10, 0.33 (29%) in optB88-vdW and 0.29 (25%) in RPBE. In rev-vdW-DF2, all of them were too strong. RPBE's error is mostly that of NH₃ and two alkanes, which it binds too weakly or not at all. In rev-vdW-DF2, 7 differences between them of over 0.2 eV (0.61 on average) were 25% off, and 100% had the right sign. So rev-vdW-DF2 missed our pass mark (0.2 eV and 25%, with differences under 50% off and 85% right in sign). Trends between faces are barely tested. No measured case had a halogen, a precursor or a large ligand, or was on Mo or a compound.", "In all 26 whole reactions that were checked against tabulated enthalpies (of metal halides, carbonyls and RuO₄), all four methods put the way from the gaseous precursor to the film too far uphill, by a mean 1.6 to 1.9 eV a molecule (47% to 57% of the mean size). Their spread doesn't show this error, and how it's shared among the steps is unknown.", "A random 75 early fragments were searched again, about three times as hard and from another seed. In rev-vdW-DF2 that found a state over 0.1 eV lower (3% of a mean formation energy) in 6 of them, by at most 0.8 eV. The larger ones among them had had about 50 to 65 starts on PET-MAD, where later ones have 112."], "first_starts_that_became_something_else_on_PET-MAD": {"Al(dmap)Cl* + Cl*": 42}, "adsorption_energy_eV": {"reaction": "Al(dmap)Cl2(g) → Al(dmap)Cl2*", "rev-vdW-DF2": -1.85, "r²SCAN+rVV10": -1.89, "optB88-vdW": -1.97, "RPBE": -0.47, "range": "1.50 eV, 97% of their mean size (0.12 eV without RPBE)", "signs": "agree"}, "formation_energy_eV": {"reaction": "Al(solid) + 5 CH4(g) + H2O(g) + NH3(g) + 2 HCl(g) → Al(dmap)Cl2* + 7.5 H2(g)", "rev-vdW-DF2": -1.35, "r²SCAN+rVV10": -1.05, "optB88-vdW": -1.84, "RPBE": 1.63, "range": "3.47 eV, 236% of their mean size (0.79 eV without RPBE)", "signs": "differ, but only by RPBE's"}, "desorption": {"about": "Whole, by detailed balance with an ideal gas, assuming that every collision sticks with no barrier, on 15 sites a nm². It may react sooner. The adsorbate's atoms vibrate harmonically on a rigid slab, with imaginary modes and those under 50 cm⁻¹ raised to that, which understates the entropy of what is loosely bound.", "°C": [200, 300, 400], "rev-vdW-DF2_zero_point_change_on_adsorbing_eV": 0.01, "free_energy_of_adsorption_at_10_Pa_eV": {"rev-vdW-DF2": [-0.44, -0.16, 0.12], "r²SCAN+rVV10": [-0.48, -0.2, 0.08], "optB88-vdW": [-0.56, -0.28, 0.0]}, "log10_rate_constant_per_s": {"rev-vdW-DF2": [-0.9, 2.3, 4.6], "r²SCAN+rVV10": [-1.4, 2.0, 4.3], "optB88-vdW": [-2.2, 1.3, 3.7], "range": [1.3, 1.0, 0.9]}, "unbound_at_this_structure_or_too_weakly_bound_for_a_rate_in": ["RPBE"]}, "in_rev-vdW-DF2": {"bonded": "Al to 2 Al; O to 1 Al; Cl to 1 Al", "bonds_to_the_slab_Å": {"Al1–Al(s)": [2.73, 2.78], "O8–Al(s)": [1.89], "Cl22–Al(s)": [2.35]}, "own_bonds_Å": {"C2–C6": 1.52, "Al1–O8": 1.91, "C6–O8": 1.45, "C6–C9": 1.53, "Al1–N12": 2.08, "C9–N12": 1.49, "N12–C13": 1.49, "N12–C17": 1.49, "Al1–Cl21": 2.2, "Al1–Cl22": 2.56}, "bader_charge_e": -0.94, "bader_charges_e": {"Al1": 1.7, "C2": 0.01, "C6": 0.47, "O8": -1.43, "C9": 0.28, "N12": -1.12, "C13": 0.27, "C17": 0.29, "Cl21": -0.81, "Cl22": -0.87}, "work_function_eV": {"clean": 4.06, "with_it": 3.4}, "largest_move_of_a_slab_atom_Å": 0.31, "wavenumbers_cm-1": "27 46 53 68 74 97 110 135 142 153 167 198 220 227 240 271 288 306 309 358 382 418 429 478 490 507 619 824 834 909 917 980 1000 1038 1071 1085 1112 1171 1172 1223 1269 1299 1326 1352 1364 1389 1412 1424 1427 1429 1442 1444 1452 1456 2876 2921 2929 2935 2937 3003 3003 3004 3017 3028 3033 3065", "poses_and_their_eV_above_it_on_the_structures_mesh": [["Al to 2 Al; O to 1 Al; Cl to 1 Al", 0.0], ["Al to 2 Al; O to 1 Al; Cl to 1 Al", 0.09], ["Al to 3 Al and 1 Cu; O to 1 Al; Cl to 1 Al (×2)", 0.2]], "structure_Å": "Al1 0.00 0.00 2.28; C2 -1.55 -3.42 3.59; H3 -2.34 -2.68 3.78; H4 -1.88 -4.10 2.80; H5 -1.39 -4.01 4.51; C6 -0.26 -2.71 3.20; H7 0.51 -3.46 2.92; O8 -0.46 -1.84 2.07; C9 0.23 -1.84 4.36; H10 0.78 -2.45 5.10; H11 -0.63 -1.38 4.86; N12 1.10 -0.73 3.88; C13 2.41 -1.25 3.42; H14 2.27 -1.97 2.60; H15 3.03 -0.42 3.05; H16 2.93 -1.75 4.26; C17 1.32 0.22 5.00; H18 2.01 1.01 4.68; H19 1.75 -0.31 5.86; H20 0.36 0.68 5.28; Cl21 -1.79 0.69 3.35; Cl22 1.10 2.30 2.49; Al(s) -1.12 0.72 -0.10; Al(s) 1.53 -0.17 -0.03; Al(s) -0.67 -2.44 0.28; Al(s) 1.15 2.97 0.25"}, "run_times": ["a search for a fragment's poses with the learned potential PET-MAD (132 atoms): 1,002 s on 16 vCPUs (AMD EPYC).", "relaxations with a learned potential, and not DFT (132 atoms): 25 s on one shared H100.", "rev-vdW-DF2 relaxation of a slab, 5 runs (110 to 132 atoms): 31 to 443 s each on 16 vCPUs (AMD EPYC).", "rev-vdW-DF2 single point on a slab, with a search for lower electronic states, 3 runs (110 to 132 atoms): 26 to 295 s each on 16 vCPUs (AMD EPYC).", "r²SCAN+rVV10 single point on a slab, with a search for lower electronic states, 2 runs (110 to 132 atoms): 165 to 198 s each on 16 vCPUs (AMD EPYC).", "optB88-vdW single point on a slab, with a search for lower electronic states, 2 runs (110 to 132 atoms): 61 to 199 s each on 16 vCPUs (AMD EPYC).", "RPBE single point on a slab, with a search for lower electronic states, 2 runs (110 to 132 atoms): 47 to 113 s each on 16 vCPUs (AMD EPYC).", "rev-vdW-DF2 force constants of an adsorbate by finite differences in the DFT code, 4 runs (132 atoms): 588 to 1,049 s each on 16 vCPUs (AMD EPYC)."]}